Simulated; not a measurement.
{"formula": "Cs6HgS4", "space_group": "P6_3mc", "property": "relaxed structure and formation energy", "method": {"name": "r²SCAN+rVV10", "program": "dft"}, "notes": ["A learned potential took the relaxation's first steps, and DFT finished it. No distortion of lower symmetry was looked for, except any that an order of spins or orbitals brings, so the crystal may be unstable against one.", "The values with spin–orbit coupling rest on a further run, with no atom moved. All the others leave it out.", "The hull is built from a list of measured and predicted phases of these elements, in the same method. Most of those were relaxed by a learned potential and then loosely by DFT, which in a few left the potential's cell as it was.", "A label such as Cs1 counts that element's sites, in the structure's order.", "Our list of phases has no other structure of this formula, so none was compared.", "The gap in r²SCAN+rVV10 is typically 20 to 30% too narrow, by our tests."], "values": {"formation_energy_eV_per_atom": -1.187, "energy_above_hull_meV_per_atom": 0, "cohesive_energy_eV_per_atom": 2.8, "band_gap_eV": 2.01, "gap_is_direct": false, "least_direct_gap_eV": 2.03, "density_g_per_cm3": 4.53, "volume_Å3_per_atom": 37.5, "magnetic_order": "none", "formation_energy_with_spin_orbit_eV_per_atom": -1.19, "band_gap_with_spin_orbit_eV": 1.97, "least_direct_gap_with_spin_orbit_eV": 1.99, "dimensions_of_bonding": 3, "is_polar": true, "nearest_neighbours_Å": {"Hg–S": 2.64, "Cs–S": 3.39}, "neighbours": {"Cs1": "4 S (1 at 3.39, 2 at 3.42 and 1 at 3.46 Å) [CsS₄, with angles of 77, 105, 109 and 137°]", "Cs2": "6 S at 3.48 to 4.01 Å, 1 Hg at 3.77 Å and 2 Cs at 3.86 Å [CsS₆ octahedron, uneven bonds, angles 67 to 102°]", "Hg": "4 S (3 at 2.64 and 1 at 2.65 Å) [HgS₄ tetrahedron]", "S1": "1 Hg at 2.65 Å and 9 Cs (3 at 3.46, 3 at 3.55 and 3 at 4.01 Å)", "S2": "1 Hg at 2.64 Å and 7 Cs at 3.39 to 3.68 Å"}, "lowest_mixture_of_other_formulas": [{"formula": "Cs2S", "space_group": "Pnma", "share_of_atoms": 0.545, "formation_energy_eV_per_atom": -1.279, "structure_is_from": "the Materials Project"}, {"formula": "Cs2HgS2", "space_group": "Pbam", "share_of_atoms": 0.455, "formation_energy_eV_per_atom": -1.048, "structure_is_by_analogy": true}], "energy_above_that_mixture_meV_per_atom": -14}, "structure": {"cell": {"a": 10.733, "c": 8.271}, "sites": [["Cs", "6c", 0.1474, 0.8526, 0], ["Cs", "6c", 0.4707, 0.5293, 0.3181], ["Hg", "2b", "1/3", "2/3", 0.7002], ["S", "2b", "1/3", "2/3", 0.0203], ["S", "6c", 0.1978, 0.8022, 0.6062]], "relaxed_in": "r²SCAN+rVV10", "before_relaxation": {"source": "a calculated one from the Open Quantum Materials Database", "space_group": "P6_3mc", "cell": {"a": 10.875, "c": 8.47}, "sites": [["Cs", "6c", 0.1474, 0.8526, 0], ["Cs", "6c", 0.4692, 0.5308, 0.3266], ["Hg", "2b", "1/3", "2/3", 0.7092], ["S", "2b", "1/3", "2/3", 0.0275], ["S", "6c", 0.1976, 0.8024, 0.6132]]}}, "notes_on_the_results": {"notes": ["The formation energy is relative to bcc Cs, solid Hg and orthorhombic S₈.", "The relaxed crystal is itself among the listed phases, one built by analogy with a form of Rb₆HgS₄.", "No moments survive from a start with parallel spins.", "The band gap is indirect, from a point near k = (0.16, 0.12, 0) to Γ. At their nearest, the two edges' k-points lie 0.17 Å⁻¹ apart. The least direct gap lies at Γ. Here k is in the reciprocal axes of the conventional cell."], "on_the_method": {"known_error": "On compounds with a large volume per atom in our tests, it missed measured formation enthalpies by 0.06 eV per atom and volumes by 1.7% on average. Its competing phases and elements may have used any of our builds. Put on one zero, their energies agreed within 0.13 meV per atom in nine of ten, but about one magnetic run in fifty ended in another state."}}, "run_times": {"relaxation_and_ground_state": ["The learned potential PET-MAD, first guess at the structure, which DFT may not use (22 atoms): 9 s on 4 vCPUs (Intel Xeon).", "r²SCAN+rVV10 single point (22 atoms, 3×3×3 k-mesh, spin-polarised): 22 s on 16 vCPUs (Intel Xeon).", "r²SCAN+rVV10 single point (22 atoms, 12 k-points): 19 s on 4 vCPUs (Intel Xeon).", "r²SCAN+rVV10 relaxation, 2 runs (22 atoms): 23 s (80 k-points, 2 steps) and 24 s (3×3×3 k-mesh, 6 steps) on 16 vCPUs (Intel Xeon).", "r²SCAN+rVV10 single point with band energies, 3 runs (22 atoms, 3×3×3 k-mesh): from 33 s (bands at 29 k-points) to 43 s (bands at 28 k-points) on 16 vCPUs (Intel Xeon), summing to 1.9 min.", "r²SCAN+rVV10+SOC single point with band energies (22 atoms, 12 k-points, bands at 10 k-points): 52 s on 16 vCPUs (Intel Xeon).", "Together these used 64 vCPU-minutes."]}}